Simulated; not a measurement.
{"film": "amorphous SiO₂ of ordinary density, built by bond switching", "guest": "Sb", "charge": "0", "method": "Plane-wave PAW DFT in our DFT code, at Γ, in fixed periodic cells with one added atom of the guest. Many starts were proposed by a learned potential, and r²SCAN found every structure here, with a cutoff of 330 eV, coarse grids and a held total spin. Energies are single points at those structures, with a free spin and the program's search for lower electronic states, in r²SCAN, r²SCAN+rVV10 and PBEsol at 570 eV, and in HSE06 and DD-PBE0 at 510 eV. (The cutoffs are smooth, and the program's warnings quote their upper ends, 10% higher.) Another method may prefer another site, spin or path than r²SCAN's. DD-PBE0 is PBE0 with 1/ε∞ of exact exchange, here 0.47. A full shell with a wide gap was tested for a magnetic state only in r²SCAN. There is no spin–orbit coupling, and no thermal or zero-point term. A cell's highest filled and lowest empty Kohn–Sham levels are given where they lie at the guest, shifted for its images, which can put them outside the gap.", "cells": "The film is modelled by 5 periodic cells, with no surface, which were chosen from 12 for a low energy and a wide gap. Each was built from chosen groups, with no dangling bond, by Wooten, Winer and Weaire's bond switching on our own rough springs, at a chosen 2.2 g/cm³, so its chemistry is assumed, and a deposited film has more defects. The learned potential PET-MAD-S 1.6 then relaxed each, with or without a brief anneal, and kept whichever of 50 or more local disturbances lowered it, and r²SCAN+rVV10 relaxed it to zero stress. This record uses 2 of them.", "check_against_measurements": "This film and charge haven't been checked. In the method's main check, which it missed, singly charged ions' barriers in SiO₂ and As₂Se₃ were about a quarter too low. Six looser comparisons were from 56% too low to 31% too high, and four disputed or doubtful measurements were missed by factors of 2 to 9.", "known_errors": "Cells' barriers scatter by a median 21% of their mean. A missed chain leaves a barrier too high, and a missed site too low. Searched twice as hard from another seed, 11 barriers under 2.8 eV moved by a mean of 7% (37% at worst). Higher ones are usually too high: 11 moved by a mean of 12% (39% at worst), mostly downwards. The RPA, at r²SCAN's structures, differed from 113 full shells' barriers by a mean of 4%, and VASP's r²SCAN from 14 barriers by 1%. In cells four times as large, 9 barriers at charge +1 moved by a mean of 1.4%, and 3 other saddles weren't found again. Real films have rarer and deeper traps, and other defects, than a few small cells do.", "film_alone": {"atoms_in_a_cell": {"Si": 36, "O": 72}, "density_g_per_cm3": 2.27, "r²SCAN_permittivity_at_Γ_as_a_median_of_three_cells": {"static": 3.81, "optical": 2.13}, "gap_at_Γ_eV": {"r²SCAN": 6.45, "r²SCAN+rVV10": 6.32, "PBEsol": 5.72, "HSE06": 7.55, "DD-PBE0": 10.63}}, "definitions": "A cell's barrier is the highest top on the lowest chain of hops found that takes the guest from its lowest site to a site at least 10 Å away, and counts from the lowest site. The search, in r²SCAN, pulled the guest from the low sites in many directions, ran elastic bands between some of them, converged the saddles that mattered, and relaxed to both sides of each. The other methods were run only at the first site and r²SCAN's one or two highest tops, so they can miss their own highest. It's that atom's own barrier, with no field and no other defect. The charge is the whole cell's, and the barrier has no correction for its images. The film's strain energy is that of its atoms as they stand, with the guest taken away, over the untouched film. Its lasting change compares the last site with the first, each emptied and relaxed. Two of the film's atoms count as bonded up to 0.33 Å over their covalent radii's sum, unless both are Si, Ge, B or P and they share two or more N, O or C neighbours. A bond is listed as broken or made only if their distance also changes by over 0.5 Å, and a metal's contacts with metals, Si or Ge aren't listed.", "this_charge's_mean_energy_over_the_stablest_at_mid-gap_eV": {"r²SCAN": 0.0, "HSE06": 0.18}, "mean_barrier_eV": {"r²SCAN+rVV10": 2.12, "PBEsol": 1.7, "HSE06": 2.17, "DD-PBE0": 2.24}, "methods_spread_percent_of_r²SCAN's": 25, "methods_agree_on_the_cells'_order": true, "rates": {"about": "log₁₀ of the rate a second of such a move, from each method's mean barrier, with an assumed prefactor of 10¹³ a second, no field, and the film and the charge unchanged. An error of 0.2 eV is 1.5 powers of ten at 400 °C.", "100 °C": {"r²SCAN": -16.0, "r²SCAN+rVV10": -15.6, "PBEsol": -10.0, "HSE06": -16.3, "DD-PBE0": -17.3, "r²SCAN's_slowest_and_fastest_cells": [-25.8, -6.2]}, "400 °C": {"r²SCAN": -3.1, "r²SCAN+rVV10": -2.9, "PBEsol": 0.3, "HSE06": -3.2, "DD-PBE0": -3.8, "r²SCAN's_slowest_and_fastest_cells": [-8.5, 2.4]}}, "by_cell": {"cell 1": {"search": "102 pulls and 0 bands met 11 sites and 4 converged saddles, in 2,523 force calls, until nothing was left to try.", "barrier_eV": {"r²SCAN": 1.42, "r²SCAN+rVV10": 1.39, "PBEsol": 1.12, "HSE06": 1.44, "DD-PBE0": 1.45}, "r²SCAN": {"lowest_site": {"film's_bonds_changed": "none", "neighbours_Å": "none (the nearest is O at 3.26)", "guest's_Bader_charge_e": 0.11, "cell's_moment_μB": 3.0, "guest's_Hirshfeld_moment_μB": 2.53, "highest_filled_level": {"over_the_film's_valence_edge_eV": 3.25, "share_on_the_guest": 0.77}, "lowest_empty_level": {"over_the_film's_valence_edge_eV": 5.36, "share_on_the_guest": 0.77}, "film's_strain_energy_eV": 0.03, "atoms_within_3.6_Å_of_the_guest_xyz": "O 1.83 -1.91 1.91; O -1.38 1.72 -2.56; O -2.74 1.98 -0.39; O 0.76 -2.70 -1.98; O 2.48 2.30 1.11"}, "highest_top": {"distance_from_the_lowest_site_Å": 4.7, "film's_bonds_changed_since_then": "none", "neighbours_Å": "none (the nearest is O at 2.86)", "guest's_Bader_charge_e": 0.15, "cell's_moment_μB": 3.0, "guest's_Hirshfeld_moment_μB": 2.22, "highest_filled_level": {"over_the_film's_valence_edge_eV": 3.6, "share_on_the_guest": 0.61}, "lowest_empty_level": {"over_the_film's_valence_edge_eV": 5.3, "share_on_the_guest": 0.7}, "film's_strain_energy_eV": 0.49}, "hops": [{"top_eV": 0.81, "neighbours_at_the_top_Å": "none (the nearest is O at 2.98)", "next_site_eV": 0.36, "neighbours_there_Å": "none (the nearest is O at 3.05)", "guest_moves_Å": 5.4, "film's_largest_move_Å": 0.2}, {"top_eV": 1.42, "neighbours_at_the_top_Å": "none (the nearest is O at 2.86)", "next_site_eV": 0.43, "neighbours_there_Å": "none (the nearest is O at 3.08)", "guest_moves_Å": 8.4, "film's_largest_move_Å": 0.3}, {"top_eV": 0.83, "neighbours_at_the_top_Å": "none (the nearest is O at 2.95)", "next_site_eV": 0.36, "neighbours_there_Å": "none (the nearest is O at 3.05)", "guest_moves_Å": 4.3, "film's_largest_move_Å": 0.3}], "film's_bonds_changed_at_the_end": "none", "lasting_change_in_the_film_eV": 0.0}}, "cell 2": {"search": "10 paths that a learned potential proposed, 246 pulls and 12 bands met 17 sites and 9 converged saddles, in 6,299 force calls, until nothing was left to try.", "barrier_eV": {"r²SCAN+rVV10": 2.84, "PBEsol": 2.28, "HSE06": 2.9, "DD-PBE0": 3.04}, "r²SCAN": {"lowest_site": {"film's_bonds_changed": "none", "neighbours_Å": "none (the nearest is O at 3.23)", "guest's_Bader_charge_e": 0.1, "cell's_moment_μB": 3.0, "guest's_Hirshfeld_moment_μB": 2.56, "highest_filled_level": {"over_the_film's_valence_edge_eV": 3.15, "share_on_the_guest": 0.78}, "lowest_empty_level": {"over_the_film's_valence_edge_eV": 5.37, "share_on_the_guest": 0.76}, "film's_strain_energy_eV": 0.02}, "highest_top": {"distance_from_the_lowest_site_Å": 3.5, "film's_bonds_changed_since_then": "none", "neighbours_Å": "Si 2.69", "guest's_Bader_charge_e": 0.27, "cell's_moment_μB": 3.0, "guest's_Hirshfeld_moment_μB": 1.93, "highest_filled_level": {"over_the_film's_valence_edge_eV": 3.73, "share_on_the_guest": 0.58}, "lowest_empty_level": {"over_the_film's_valence_edge_eV": 4.66, "share_on_the_guest": 0.56}, "film's_strain_energy_eV": 1.46}, "hops": [{"neighbours_at_the_top_Å": "Si 2.69", "next_site_eV": 0.66, "neighbours_there_Å": "none (the nearest is O at 2.84)", "guest_moves_Å": 5.6, "film's_largest_move_Å": 0.2}, {"top_eV": 1.29, "neighbours_at_the_top_Å": "Si 2.93", "next_site_eV": 1.03, "neighbours_there_Å": "none (the nearest is O at 2.94)", "guest_moves_Å": 3.9, "film's_largest_move_Å": 0.3}, {"top_eV": 1.94, "neighbours_at_the_top_Å": "none (the nearest is O at 2.83)", "next_site_eV": 1.39, "neighbours_there_Å": "none (the nearest is O at 2.92)", "guest_moves_Å": 3.5, "film's_largest_move_Å": 0.3}], "film's_bonds_changed_at_the_end": "none", "lasting_change_in_the_film_eV": 0.0}}}, "doubts": ["Some of these results are doubtful; see the notes after them."], "notes_on_the_results": {"doubts": ["At the highest top in cell 1, in PBEsol, much of the spin lies in the film, away from the guest.", "At the highest top in cell 2, in r²SCAN, r²SCAN+rVV10, PBEsol, HSE06 and DD-PBE0, much of the spin lies in the film, away from the guest."]}, "run_times": ["further relaxations at one charge, in r²SCAN at the searches' cutoff, in our DFT code, 2 runs (109 atoms): 133 to 136 s each on one H100.", "a stretch of the search for hops, in r²SCAN at the searches' cutoff, in our DFT code, 3 runs (109 atoms): 425 to 535 s each on one H100.", "single points in r²SCAN, with the search for lower states, in our DFT code, 4 runs (108 to 109 atoms): 102 to 848 s each on 8 vCPUs (AMD EPYC 9755).", "single points in r²SCAN, then r²SCAN+rVV10, then PBEsol, with the search for lower states, in our DFT code, 4 runs (109 atoms): 277 to 466 s each on 8 vCPUs (AMD EPYC 9755).", "single points in HSE06, then DD-PBE0, with the search for lower states, in our DFT code, 4 runs (109 atoms): 27 to 37 s each on one H100.", "relaxations of the film with the guest taken out, in r²SCAN at the searches' cutoff, in our DFT code, 2 runs (108 atoms): 99 to 131 s each on 4 vCPUs (AMD EPYC 9755).", "searches for saddles and their ends with a learned potential, and not DFT, 2 runs (109 atoms): 222 to 341 s each on one shared H100.", "saddles from proposed paths, in r²SCAN at the searches' cutoff, in our DFT code (109 atoms): 293 s on one H100."]}